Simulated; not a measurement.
{"formula": "Ti2NiOsSb2", "space_group": "I-42d", "property": "relaxed structure and formation energy", "method": {"name": "r²SCAN", "program": "dft", "known_error": "On compounds other than oxides and halides in our tests, it missed measured formation enthalpies by 0.06 eV per atom and volumes by 1.6% on average. Its competing phases and elements may have used any of our builds. Put on one zero, their energies agreed within 0.13 meV per atom in nine of ten, but about one magnetic run in fifty ended in another state."}, "notes": ["A learned potential took the relaxation's first steps, and DFT finished it. No distortion of lower symmetry was looked for, except any that an order of spins or orbitals brings, so the crystal may be unstable against one.", "The values with spin–orbit coupling rest on a further run, with no atom moved. All the others leave it out.", "The hull is built from a list of measured and predicted phases of these elements, in the same method. Most of those were relaxed by a learned potential and then loosely by DFT, which in a few left the potential's cell as it was.", "In our tests the cohesive energies of 22 transition metals missed by 0.4 eV per atom on average, and a compound carries its elements' errors in proportion.", "Our list of phases has no other structure of this formula, so none was compared."], "caution": "Some of these results are doubtful; see the notes after them.", "structure": {"cell": {"a": 6.041, "c": 12.05}, "sites": [["Ti", "8d", 0.2536, 0.25, 0.125], ["Ni", "4a", 0, 0, 0], ["Os", "4b", 0, 0, 0.5], ["Sb", "8d", 0.7634, 0.25, 0.125]], "relaxed_in": "r²SCAN", "before_relaxation": {"source": "a calculated one from the Open Quantum Materials Database", "space_group": "I-42d", "cell": {"a": 6.076, "c": 12.087}, "sites": [["Ti", "8d", 0.2546, 0.25, 0.125], ["Ni", "4a", 0, 0, 0], ["Os", "4b", 0, 0, 0.5], ["Sb", "8d", 0.7645, 0.25, 0.125]]}}, "values": {"formation_energy_eV_per_atom": -0.613, "energy_above_hull_meV_per_atom": 0, "cohesive_energy_eV_per_atom": 5.15, "band_gap_eV": 0.51, "gap_is_direct": false, "least_direct_gap_eV": 0.72, "density_g_per_cm3": 8.88, "volume_Å3_per_atom": 18.32, "magnetic_order": "none", "formation_energy_with_spin_orbit_eV_per_atom": -0.604, "band_gap_with_spin_orbit_eV": 0.46, "least_direct_gap_with_spin_orbit_eV": 0.67, "dimensions_of_bonding": 3, "is_polar": false, "nearest_neighbours_Å": {"Ni–Sb": 2.57, "Ti–Os": 2.6}, "neighbours": {"Ti": "2 Os at 2.60 Å, 2 Ni at 2.63 Å and 6 Sb at 2.96 to 3.08 Å", "Ni": "4 Sb at 2.57 Å and 4 Ti at 2.63 Å", "Os": "4 Ti at 2.60 Å and 4 Sb at 2.66 Å", "Sb": "2 Ni at 2.57 Å, 2 Os at 2.66 Å and 6 Ti at 2.96 to 3.08 Å"}, "lowest_mixture_of_other_formulas": [{"formula": "Ti3Ni4Sb4", "space_group": "I-42m", "share_of_atoms": 0.458, "formation_energy_eV_per_atom": -0.629, "structure_is_from": "OQMD"}, {"formula": "TiOs", "space_group": "Pm-3m", "share_of_atoms": 0.333, "formation_energy_eV_per_atom": -0.806, "structure_is_from": "the Materials Project"}, {"formula": "TiSb2", "space_group": "I4/mcm", "share_of_atoms": 0.125, "formation_energy_eV_per_atom": -0.417, "structure_is_from": "the Materials Project"}, {"formula": "Sb", "share_of_atoms": 0.083}], "energy_above_that_mixture_meV_per_atom": -4}, "notes_on_the_results": {"notes": ["With a gap as narrow as this crystal's, r²SCAN can put the wrong valley lowest, as it does in Ge.", "The formation energy is relative to ω-Ti (lower in r²SCAN than its usual form), ferromagnetic fcc Ni, hcp Os and rhombohedral Sb.", "No moments survive from a start with parallel spins.", "The band gap is indirect, from Γ to a point near k = (0, 0, 0.69). The least direct gap lies at Γ. Here k is in the reciprocal axes of the conventional cell.", "Without spin–orbit coupling, a narrow gap in r²SCAN of a compound of Sb, Te, Hg or Tl can be too wide as well as too narrow."]}, "run_times": {"relaxation_and_ground_state": ["The learned potential PET-OMat, first guess at the structure, which DFT may not use (12 atoms): 7 s on 4 vCPUs (Intel Xeon).", "r²SCAN single point, 4 runs (12 atoms): from 16 s (75 k-points) to 42 s (6×6×6 k-mesh) on 4 vCPUs (Intel Xeon), summing to 2.1 min.", "r²SCAN relaxation (12 atoms, 75 k-points, 5 steps): 15 s on 4 vCPUs (Intel Xeon).", "r²SCAN single point with band energies, 2 runs (12 atoms, 5×5×5 k-mesh): 28 s (bands at 9 k-points) and 65 s (bands at 71 k-points) on 4 vCPUs (Intel Xeon).", "r²SCAN+SOC single point with band energies (12 atoms, 75 k-points, bands at 11 k-points): 27 s on 16 vCPUs (Intel Xeon).", "Together these used 23 vCPU-minutes."]}}